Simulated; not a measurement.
{"formula": "Ru5Al6Ge", "space_group": "Immm", "property": "orbital make-up of the electronic states", "method": {"name": "r²SCAN, with Löwdin's projections of the states", "program": "our DFT code", "known_error": "In our tests on 61 crystals, our DFT code and VASP agreed within 0.05 eV on a centre and 1 point on a share nine times in ten, but another choice of orbitals often changes a share by 10 to 60% of itself, and typically moves a centre by 0.1 eV, or by 0.3 for an early metal's d and 0.7 for a metal's p."}, "notes": ["Our DFT code projects the states on free atoms' orbitals, made orthogonal by Löwdin's method, and our own script averages over energy, so counts and shares are approximate.", "A shell's centre is the mean energy of the middle 80% of its filled states, over all its element's atoms, and its marks are the means around their 10% and 90% points. Its count includes its share of the bonds, so a formally empty shell has one too.", "Energies are from the Fermi level, and states are counted down to −12 eV, or −17 for Al 3p, Ge 4s and Ge 4p. A shell may have gaps between its marks, so its centre is a mean and needn't be a level. Weight in a distant band can pull a mark far out, and the centre too.", "Densities of states are of both spins, and are converged to about 5%, except beside narrow peaks and in dips. Those at the Fermi level are averaged over about 0.1 eV, so beside a steep edge they take in its tail.", "The rest of the states lies in shells that aren't named, such as most elements' outer s, or in no orbital, as between the atoms. Most metals' empty p shells aren't projected on, so their neighbours' counts and shares take in part of that weight."], "structure": {"cell": {"a": 4.215, "b": 6.208, "c": 12.403}, "sites": [["Ru", "2a", 0, 0, 0], ["Ru", "4i", 0, 0, 0.3517], ["Ru", "4j", 0.5, 0, 0.1719], ["Al", "4h", 0, 0.2848, 0.5], ["Al", "8l", 0, 0.232, 0.1744], ["Ge", "2d", 0.5, 0, 0.5]], "relaxed_in": "r²SCAN", "starting_structure": "a calculated one from the Alexandria database"}, "values": {"filled_shells": {"Ru 4d": {"electrons_per_atom": 7.7, "centre_eV": -2.7, "lower_mark_eV": -5.4, "upper_mark_eV": -1.1}, "Al 3p": {"electrons_per_atom": 2.0, "centre_eV": -4.52, "lower_mark_eV": -8.7, "upper_mark_eV": -1.6}, "Ge 4s": {"electrons_per_atom": 1.3, "centre_eV": -9.4, "lower_mark_eV": -11.9, "upper_mark_eV": -2.5}, "Ge 4p": {"electrons_per_atom": 2.7, "centre_eV": -4.95, "lower_mark_eV": -8.2, "upper_mark_eV": -1.1}}, "states_at_the_fermi_level_per_eV_per_atom": 0.19, "mean_states_per_eV_per_atom_in_ranges_from_the_fermi_level": {"−1.5 to 0 eV": 0.58, "−0.3 to 0 eV": 0.19, "0 to 0.3 eV": 0.2, "0 to 1.5 eV": 0.39}, "shares_at_the_fermi_level_percent": {"Ru 4d": 55, "Al 3p": 20, "Ge 4p": 13, "Ge 4s": 2, "the rest": 11}, "states_at_the_fermi_level_per_eV_per_atom_of_its_element": {"Ru 4d": 0.25, "Al 3p": 0.076, "Ge 4s": 0.038, "Ge 4p": 0.29}}, "ground_state": {"method": "r²SCAN", "program": "our DFT code", "energy_above_hull_meV_per_atom": 62, "magnetic_order": "none"}, "notes_on_the_results": {"notes": ["Within 1.5 eV of the Fermi level the density of states, per eV and atom and averaged over about 0.1 eV, is highest (1.34) at −1.40 eV. It stays above half of that from −2.73 to −1.02 eV, which reaches beyond those 1.5 eV. Within 1.5 eV of the Fermi level it is lowest (0.18) at −0.35 eV."]}, "run_times": {"this_property": ["Our DFT code, r²SCAN single point with density of states (12 atoms, 9×9×9 k-mesh, 17×17×17 k-mesh for the density of states): 52 s on 16 vCPUs (AMD EPYC)."]}}